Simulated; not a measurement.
{"formula": "V3Mo3Si2", "space_group": "Pmm2", "property": "Bader charges", "method": {"name": "r²SCAN, with Bader's analysis of the density", "program": "our DFT code", "known_error": "In our tests on over 100 crystals, our DFT code's and VASP's mean charges of an element differed by 0.01 e in the median, and by about 0.3 e at most, in perchlorates, where our DFT code's match a calculation with all the electrons."}, "notes": ["Sites are numbered by element in the order of the structure's list, and are given only where an element's atoms differ by 0.05 e or more.", "A Bader charge is not an oxidation state: in a salt it's usually smaller, and in an alloy it also counts how the atoms share the space.", "Our own script averages the atoms' charges, and gives any maximum of the density on a bond between two like atoms of a non-metal or metalloid to those atoms.", "Electrons between the atoms, as in an electride, count as an atom's unless the density has a maximum there."], "values": {"mean_charges_e": {"V": 0.73, "Mo": -0.09, "Si": -0.95}, "charges_of_unlike_sites_e": {"V1": 0.8, "V2": 0.69, "Mo1": -0.2, "Mo2": -0.04}, "mean_basin_volumes_Å3": {"V": 10.6, "Mo": 15.4, "Si": 15.7}}, "structure": {"cell": {"a": 4.736, "b": 4.85, "c": 4.764}, "sites": [["V", "1a", 0, 0, 0], ["V", "2f", 0.2497, 0.5, 0.2497], ["Mo", "1a", 0, 0, 0.4977], ["Mo", "2h", 0.5, 0.2508, 0.7481], ["Si", "1b", 0, 0.5, 0.7559], ["Si", "1c", 0.5, 0, 0.2425]], "relaxed_in": "r²SCAN", "starting_structure": "a calculated one from the Open Quantum Materials Database"}, "ground_state": {"method": "r²SCAN", "program": "our DFT code", "energy_above_hull_meV_per_atom": 30, "magnetic_order": "none"}, "repeats": [{"of": "Bader's analysis", "report": ["The program critic2 divided VASP's r²SCAN density of our DFT code's structure among the atoms by Bader's method.", "Bader charges, in e, as each element's mean: V +0.68, Mo −0.07 and Si −0.91.", "Where an element's atoms differ, their charges by site are: V1 +0.75, V2 +0.64, Mo1 −0.17 and Mo2 −0.02."]}], "notes_on_the_results": {"notes": ["The remaining notes are on the crystal's structure and ground state.", "The crystal lies 30 meV per atom above another structure of this formula, one from the Materials Project in space group R32."]}, "run_times": {"this_property": ["Our DFT code, r²SCAN single point with Bader charges (8 atoms, 810 k-points): 43 s on 4 vCPUs (AMD EPYC)."]}}